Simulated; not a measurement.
{"formula": "NiSnSe4", "space_group": "Imma", "property": "band gap", "method": {"name": "HSE06, without phonons or spin–orbit coupling, but for the values that name the coupling", "program": "dft", "known_error": "In our tests on eight compounds of Cr, Fe, Co or Ni without moments, HSE06's gap was always wider than the measured one, by 0.5 to 2.3 eV, about as much as it lay above plain r²SCAN's."}, "notes": ["The change that spin–orbit coupling makes to the gap is from HSE06 made self-consistent with it.", "Coordinates of k are in the reciprocal axes of the conventional cell."], "caution": "Some of these results are doubtful; see the notes after them.", "values": {"band_gap_eV": 0.18, "gap_type": "direct", "valence_top_at": "zone-boundary point k = (0, 0, 1)", "conduction_bottom_at": "zone-boundary point k = (0, 0, 1)", "least_direct_gap_eV": 0.18, "band_gap_with_spin_orbit_eV": 0.06, "gap_type_with_spin_orbit": "indirect", "least_direct_gap_with_spin_orbit_eV": 0.19}, "structure": {"cell": {"a": 7.257, "b": 7.698, "c": 10.305}, "sites": [["Ni", "4c", 0.25, 0.25, 0.25], ["Sn", "4a", 0, 0, 0], ["Se", "8h", 0, 0.0414, 0.2582], ["Se", "8i", 0.2404, 0.25, 0.4874]], "relaxed_in": "r²SCAN", "starting_structure": "a calculated one from the Alexandria database"}, "ground_state": {"method": "r²SCAN", "program": "dft", "energy_above_hull_meV_per_atom": 77, "band_gap_eV": 0.0, "band_gap_with_spin_orbit_eV": 0.0, "magnetic_order": "none"}, "notes_on_the_results": {"notes": ["The valence bands are as high at a point near k = (0, 0, 0.5), to within 0.01 eV.", "In so narrow a gap the coupling may have inverted the bands, which this calculation doesn't check."]}, "run_times": {"this_property": ["HSE06 single point with band energies, 9 runs (12 atoms): from 27 s (3×3×3 k-mesh, bands at 9 k-points) to 67 s (4×4×4 k-mesh, bands at 4 k-points) on 16 vCPUs (Intel Xeon), summing to 6.4 min.", "HSE06 single point, 3 runs (12 atoms): from 16 s (3×3×3 k-mesh) to 35 s (4×4×4 k-mesh) on 16 vCPUs (Intel Xeon), summing to 67 s.", "HSE06+SOC single point with band energies, 3 runs (12 atoms, 45 k-points): from 2.0 min (bands at 3 k-points) to 2.1 min (bands at 4 k-points) on 32 vCPUs (AMD EPYC), summing to 6.1 min.", "Together these used 5.3 vCPU-hours."]}}